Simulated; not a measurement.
{"formula": "Hf3Zr2", "space_group": "Cmcm", "property": "optical response and colour of a metal", "method": {"name": "r²SCAN", "program": "dft", "known_error": "In our tests on 21 metals, its reflectance near 633 nm missed the measured one by 4 percentage points in the median, but by 19 to 28 in copper, TiN and AuAl₂, and in an earlier test by 38 in VN."}, "notes": ["The spectrum is that of independent particles, without local fields or spin–orbit coupling. The free electrons' damping isn't calculated, but taken as 0.1 eV. The transitions between bands are smeared by 0.1 eV, and their lifetimes, which would smooth peaks and dips, are left out.", "A reflectance is a flat surface's at normal incidence, and the colour is that of its mirror reflection in daylight. They and ε are means over polarisations. The film is free-standing and has that mean ε, and the sunlight is AM1.5G. The sphere is far smaller than the wavelength, and a value for a range is a mean over photon energy. The dip is the lowest clear local minimum from 390 to 750 nm, and its place is only rough.", "The lowest plasmon is taken as the first energy at which ε₁ rises through zero with an ε₂ under 2, or under 5 if that zero is sharp. The strongest peak of energy loss can lie far higher. Over 8 eV ε₁ often grazes zero, so the plasmon can be many eV wide, and another zero could have counted. Its energy hasn't been tested against measurement."], "values": {"unscreened_plasma_energy_of_free_electrons_eV": 3.74, "least_unscreened_plasma_energy_over_polarisations_eV": 3.3, "polarisation_of_plasmon_and_onset": "along c", "lowest_plasmon_eV": 9.68, "interband_onset_eV": null, "reflectance_percent": {"450 nm": 59, "550 nm": 60, "633 nm": 57, "650 nm": 57}, "permittivity_at_633_nm": {"ε1": 1.7, "ε2": 27}, "dip_in_reflectance": {"wavelength_nm": 650, "reflectance_percent": 57}, "interband_ε2": {"0.5 eV": 22, "0.75 eV": 43, "1 eV": 43, "1.25 eV": 31, "1.5 eV": 32, "2 eV": 27, "3 eV": 18, "5 eV": 6.9}, "colour_CIELAB": {"L*": 82, "a*": -3, "b*": 1, "C*": 3}, "sunlight_absorbed_by_an_opaque_piece_percent": 40, "daylight_through_a_10_nm_film_percent": 16, "width_of_hyperbolic_range_eV": 0.0, "absorption_of_a_small_sphere_in_water_um2_per_um3": {"400 to 700 nm": 11, "700 to 1350 nm": 4.0}, "mean_interband_ε2_from_800_to_2500_nm": 36}, "structure": {"cell": {"a": 16.109, "b": 5.57, "c": 5.085}, "sites": [["Hf", "4c", 0, 0.1654, 0.25], ["Hf", "8g", 0.2013, 0.165, 0.25], ["Zr", "8g", 0.1004, 0.6696, 0.25]], "relaxed_in": "r²SCAN", "starting_structure": "a calculated one from the Alexandria database"}, "ground_state": {"method": "r²SCAN", "program": "dft", "energy_above_hull_meV_per_atom": 26, "magnetic_order": "none"}, "notes_on_the_results": {"notes": ["The free electrons' plasma energy is 3.74 eV (3.3 along a, 3.8 along b and 4.1 along c). The plasmon is given for light polarised along c, where the crystal conducts best. That polarisation's ε₁ first rises through zero at 0.45 eV, but with an ε₂ of 42 that is too damped to count as a plasmon. The lowest zero that is sharp, or has little loss, is the plasmon at 9.68 eV.", "Up to 8 eV, the mean ε₂ of the transitions between bands has a local peak of 50 at 0.9 eV. For light polarised along c, the ε₂ of the transitions between bands is already over 1 at 0.3 eV, the lowest energy that is looked at, so no onset is given. A clear window, in which it stays under 1 just above the plasmon, is looked for only where the plasmon lies under 5 eV.", "At 633 nm, by axis, ε is 7.1 + 22i along a, 8.0 + 22i along b and −9.9 + 37i along c. Depending on the polarisation, it reflects 51% along a, 51% along b and 68% along c, a contrast of 17 points.", "The absorption of a small sphere of it in water has no strong, clear peak between 0.5 and 5 eV, but rises to 75 μm² per μm³ by 5 eV. The sphere's plasmon needs ε₁ near −3.5 and a small ε₂.", "From 1.67 eV to 2.45 eV, ε₁ is negative for one polarisation and positive for another, and that is the widest of several such stretches. But to count as hyperbolic it has to be larger in size than ε₂ in both, and no such range is 0.05 eV wide. Within that stretch it comes nearest at 2.05 eV, where ε is 7.7 + 23i along a, 8.9 + 23i along b and −13 + 34i along c."]}, "run_times": {"this_property": ["r²SCAN single point with independent-particle optics (10 atoms, 280 k-points, 140-point k-mesh for the optics, 221 bands, k·p interpolation between the k-points): 2.6 min on 4 vCPUs (AMD EPYC)."]}}